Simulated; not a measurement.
{"formula": "SrAu2S2", "space_group": "I4_1/amd", "property": "point defect", "of": {"defect": "Mn on Sr's site"}, "method": {"name": "HSE06 supercell at one k-point, with the atoms held where r²SCAN+rVV10 left them after a search in PBEsol, and corrected for its size", "program": "VASP 6.6.1, with our DFT code for the band gap and the permittivities, and pydefect 0.10.1 for the correction", "known_error": "Twelve levels of V to Ni in five semiconductors, none an oxide or halide, lay 0.2 eV too near the valence band on average and up to 0.75."}, "notes": ["Charges from +3 to −3 were calculated, in a supercell of 50 atoms whose images lie 11.6 Å apart. There, at one mean-value k-point, away from Γ, VASP relaxed 46 defect structures with PBEsol, and then, with r²SCAN+rVV10, the best at each charge that the defect held. A relaxation stops, often at its first step in the second functional, once it is predicted to gain under 4 meV more in the first or 8 meV in the second, and that gain is counted. One that runs out of steps may have up to 50 meV left. The size correction (after Kumagai and Oba) uses a static permittivity of 10.6 to 13.2 by axis.", "Only the nearest neighbours are listed, so longer bonds may be left out.", "The remaining notes are on the crystal's structure and ground state.", "The gap in r²SCAN+rVV10 is typically 20 to 30% too narrow, by our tests.", "With spin–orbit coupling a gap in r²SCAN+rVV10 is usually too narrow, so it needn't be nearer the real one than the gap without."], "caution": "Some of these results are doubtful; see the notes after them.", "structure": {"origin_choice": 2, "cell": {"a": 6.139, "c": 12.59}, "sites": [["Sr", "4a", 0, 0.75, 0.125], ["Au", "8d", 0, 0, 0.5], ["S", "8e", 0, 0.25, 0.1123]], "relaxed_in": "r²SCAN+rVV10", "starting_structure": "a calculated one, made by putting other elements into a structure from the Materials Project or the Crystallography Open Database and relaxing it with the learned potential PET-OMat"}, "values": {"host_band_gap_eV": 2.43, "stable_charges": [1, 0], "transition_levels": [{"charges": "+1/0", "above_valence_band_eV": 0.04, "below_conduction_band_eV": 2.39}]}, "ground_state": {"method": "r²SCAN+rVV10", "program": "our DFT code", "energy_above_hull_meV_per_atom": 6, "magnetic_order": "none"}, "notes_on_the_results": {"notes": ["VASP then ran HSE06 on four of the defect's structures and on the perfect cell, with the atoms held. Those are the states that were stable in r²SCAN or might become so, with any other spin that lay lowest in PBEsol but that neither of the two could hold, and the hybrid hasn't tested any other charge. The valence-band top is the perfect cell's highest level, moved by r²SCAN's step from its k-point to the true top, and the gap of 2.4 eV is HSE06's by our DFT code. These values leave out spin–orbit coupling, which narrows the ground state's gap by 0.19 eV.", "As the Fermi level rises through the gap, the defect's charge goes from +1 to 0. (+1/0) lies 0.04 eV above the valence-band top and 2.39 eV below the conduction-band bottom. No negative state was found to be stable in the gap.", "Counting from the valence-band top, the study from r²SCAN+rVV10's energies, in the same gap, has (+1/0) at 0.27 eV.", "At a charge of +1, with four unpaired electrons and 91% of the atoms' spin on one Mn, it has 6 S at 2.47 to 3.11 Å, where Sr had 6 S at 2.99 to 3.07 Å. At a charge of 0, with five unpaired electrons and 97% of the atoms' spin on one Mn, it has 5 S at 2.59 to 2.81 Å, where Sr had 6 S at 2.99 to 3.07 Å (of which 1 S is now 3.28 Å away), and lies 0.3 Å off the site.", "In HSE06 some of the charge is in a band at a charge of +3, so that state is left out.", "At a charge of −3 at least one starting structure didn't settle, or rearranged the whole cell, and is left out. Where Mn has a partly filled d or f shell, its levels are less sure, since its structures and spins come from semilocal functionals, and a hybrid too can misplace such a shell.", "The level (+1/0) lies so near the valence-band top that the charge +1 may not be stable. HSE06 often makes so wide a gap too narrow, by a few tenths of an eV or, in the widest, by over 2 eV, so levels may lie further from one edge or both than is given, and one just inside the true gap may be missed."]}, "run_times": {"this_property": ["Our DFT code, r²SCAN single point, 2 runs (10 atoms): 11 s (36 k-points) and 11 s (144 k-points) on 4 vCPUs (AMD EPYC).", "Our DFT code, r²SCAN single point with band energies, 2 runs (10 atoms, 36 k-points): 9 s (bands at 19 k-points) and 16 s (bands at 49 k-points) on 4 vCPUs (AMD EPYC).", "Our DFT code, HSE06 single point with band energies (10 atoms, 75 k-points, bands at 2 k-points): 58 s on 16 vCPUs (AMD EPYC).", "Our DFT code, r²SCAN single point with band energies (10 atoms, 75 k-points, bands at 4 k-points): 7 s on 4 vCPUs (AMD EPYC).", "Our DFT code, r²SCAN DFPT Γ-point phonons, permittivity and Born charges with their ground state (10 atoms, 75 k-points, further k-points of its own for the field's response): 44 s on 16 vCPUs (AMD EPYC).", "pydefect, finite-size charge corrections, 51 runs: 1 to 4 s each on 4 vCPUs, summing to 1.8 min.", "Its runs, timed or not, include those on the perfect crystal, and the semilocal search for the defect's structures."]}}